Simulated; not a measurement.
{"formula": "NaCeP2Se6", "space_group": "P2_1/c", "property": "relaxed structure and ground state", "method": {"name": "r²SCAN+D4", "program": "dft", "in_general": "The crystal is relaxed with density functional theory in a plane-wave PAW code, using r²SCAN+D4, with spin. That is r²SCAN, a meta-GGA functional, with the D4 correction for dispersion forces. DFT starts from a learned potential's guess (PET-MAD or PET-OMat) where that lies near the starting structure, and from the starting structure too where the guess goes far. A few collinear magnetic orders are tried wherever a moment survives, and the relaxation keeps the starting symmetry unless such an order lowers it. All this is at 0 K, for perfectly ordered crystals, without zero-point energy, spin–orbit coupling or a Hubbard U. D4 adds an attraction between pairs of atoms, whose strength goes by their elements, their numbers of neighbours and their estimated charges, and a term for triples. For many elements the pairs' strength can change abruptly with the number of neighbours, which put steps of up to 40 meV per atom in the energies of their measured crystals as we scaled the cells. Such steps turned up with Be, Na, Mg, K, Ca, Cr, Mn, Fe, Co, Ni, Rb, Sr, Tc, Ru, Pd, In, Sn, Cs, Ba, Eu, Re, Os, Tl and Pb, though seldom with some of them. Smaller ones, of up to about 7 meV per atom, also turned up with some of the other elements, most often Mo and W."}, "notes": ["r²SCAN leaves the 4f electron of trivalent Ce at the Fermi level, which can make an insulator a metal. A partly filled 4f shell has several states in r²SCAN, and a calculation can end in one that is up to 0.1 eV per atom above the lowest.", "The dispersion term of r²SCAN+D4 can change abruptly with an atom's number of neighbours. As we scaled measured crystals' cells, this put steps of up to 18 meV per atom in the energies of some with Na. We didn't check this crystal or its elements' references for such a step. One could make its cell and energy wrong."], "caution": "Some of these results are doubtful; see the notes after them.", "values": {"volume_Å3_per_atom": 25.42, "density_g_per_cm3": 4.56, "formation_energy_eV_per_atom": -0.929, "band_gap_eV": 0.98, "least_direct_gap_eV": 0.98, "magnetic_order": "ferromagnetic", "net_spin_moment_μB_per_formula_unit": 1.0, "largest_atomic_spin_moment_μB": 1.0}, "structure": {"cell": {"a": 12.155, "b": 7.699, "c": 11.71, "beta": 111.87}, "sites": [["Na", "4e", 0.1428, 0.11, 0.3756], ["Ce", "4e", 0.3423, 0.6075, 0.5875], ["P", "4e", 0.1926, 0.6125, 0.2462], ["P", "4e", 0.319, 0.0991, 0.7474], ["Se", "4e", 0.0846, 0.5021, 0.3386], ["Se", "4e", 0.1132, 0.6999, 0.0558], ["Se", "4e", 0.2052, 0.2072, 0.1253], ["Se", "4e", 0.3081, 0.6791, 0.8523], ["Se", "4e", 0.4056, 0.1947, 0.9365], ["Se", "4e", 0.4487, 0.5263, 0.1831]], "relaxed_in": "r²SCAN+D4", "starting_structure": "a measured one from the Crystallography Open Database", "before_relaxation": {"space_group": "P2_1/c", "cell": {"a": 12.142, "b": 7.698, "c": 11.74, "beta": 111.55}, "sites": [["Na", "4e", 0.1402, 0.1071, 0.3767], ["Ce", "4e", 0.3431, 0.6059, 0.5885], ["P", "4e", 0.1934, 0.6123, 0.249], ["P", "4e", 0.3186, 0.0991, 0.7478], ["Se", "4e", 0.0863, 0.5017, 0.3432], ["Se", "4e", 0.1132, 0.7015, 0.0594], ["Se", "4e", 0.2031, 0.2074, 0.1269], ["Se", "4e", 0.3101, 0.6794, 0.8541], ["Se", "4e", 0.4062, 0.1951, 0.9365], ["Se", "4e", 0.4485, 0.5257, 0.182]]}}, "measured": ["Measured at an unlisted temperature: a = 12.142 Å, b = 7.698 Å, c = 11.740 Å and β = 111.55° (Aitken et al., Inorganic Chemistry, 2001; COD 4317421). The relaxed volume is 0.4% smaller. In the measured cell, the relaxed fractional coordinates put every atom within 0.05 Å of its measured place."], "notes_on_the_results": {"notes": ["Relaxed NaCeP₂Se₆: space group P2_1/c, 40 atoms in the primitive cell, 25.42 Å³ per atom, 4.56 g/cm³", "Neighbours: Na has 8 Se at 3.07 to 3.56 Å [1 more Se at 4.23 Å]. Ce has 9 Se at 3.05 to 3.49 Å. P1 and P2 have 3 Se at 2.16 to 2.21 Å and 1 P at 2.24 Å. Se1 has 1 P at 2.16 Å, 2 Na at 3.07 and 3.09 Å and 1 Ce at 3.49 Å. Se2 and Se3 have 1 P at 2.17 to 2.18 Å, 1 Ce at 3.05 to 3.07 Å and 2 Na at 3.07 to 3.56 Å. Se4 and Se5 have 1 P at 2.19 Å, 1 Na at 3.08 to 3.36 Å and 2 Ce at 3.10 to 3.32 Å. Se6 has 1 P at 2.21 Å and 2 Ce at 3.11 and 3.13 Å. The shortest Ce–P distance is 3.72 Å and Na–P 3.77 Å.", "Formation energy: −0.929 eV per atom, from bcc Na (space group Im-3m), fcc Ce (space group Fm-3m), black P (space group Cmce; measured enthalpies usually start from red P or else from white P, which lies higher) and trigonal Se (space group P3_121).", "Magnetism: undecided, since the lowest states are too close to rank with confidence. One has opposed spins and no net moment, and the results here are for another, which is ferromagnetic, with a net moment of 1.00 μB per formula unit (μ₀M = 0.046 T). The pairs that Se bridges at over 140° are Ce–Se–Ce at 6.25 Å (153°). The moments within atomic spheres, whose radii are about 0.4 of each atom's shortest bond and so grow with it, are Ce 1.00 μB.", "This is the lowest state found from 14 collinear starts. On the structure relaxed from parallel spins, rougher runs with fewer k-points give the states these energies in meV per Ce, by the share of Ce–Ce pairs that are opposed: all at 5.24 Å, all at 5.76 Å, none at 6.25 Å and all at 7.97 Å, −0.4; none at 5.24 Å, half at 5.76 Å, half at 6.25 Å and none at 7.97 Å, −0.1; parallel, 0; none at 5.24 Å, none at 5.76 Å, none at 6.25 Å and all at 7.97 Å, +0.1; none at 5.24 Å, all at 5.76 Å, all at 6.25 Å and all at 7.97 Å, +0.1. With the full k-points, and relaxed only where that promised a gain, the best other state lies 0.3 meV per Ce higher. The list leaves out further states, from +0.2 up.", "Band gap (r²SCAN+D4): 0.98 eV, direct, at the zone-boundary point k = (0.5, 0, 0). Both edges belong to the majority spin. The conduction bands are as low at Γ, to within 0.01 eV. Here k is in the reciprocal axes of the conventional cell."]}, "run_times": {"this_calculation": ["The learned potential PET-MAD, first guess at the structure, which DFT may not use (40 atoms): 13 s on 4 vCPUs (Intel Xeon).", "r²SCAN+D4 single point, 18 runs: from 48 s (40 atoms, 18 k-points, light settings) to 19 min (40 atoms, 18 k-points, spin-polarised, light settings) on 16 vCPUs, summing to 85 min.", "r²SCAN+D4 single point, 3 runs (40 atoms, spin-polarised): from 11 min (64 k-points) to 23 min (48 k-points) on 32 vCPUs (AMD EPYC), summing to 47 min.", "r²SCAN+D4 relaxation (40 atoms, 24 k-points, spin-polarised, 9 steps): 16 min on 16 vCPUs (AMD EPYC).", "r²SCAN+D4 single point, with its SCF unconverged, 2 runs (40 atoms, 48 k-points, spin-polarised): 7.7 to 17 min each on 16 vCPUs (AMD EPYC).", "r²SCAN+D4 single point with band energies, with its SCF unconverged, 4 runs (40 atoms, 48 k-points, spin-polarised): from 8.1 min to 33 min (both of those: bands at 27 k-points) on 16 vCPUs, summing to 68 min.", "r²SCAN+D4 single point with band energies, 2 runs (40 atoms, 48 k-points, spin-polarised): 16 min (bands at 63 k-points) and 18 min (bands at 27 k-points) on 32 vCPUs.", "Together these used 94 vCPU-hours."]}}